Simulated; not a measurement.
{"formula": "Cs2CoI4", "space_group": "Pnma", "property": "relaxed structure and formation energy", "method": {"name": "r²SCAN+U+rVV10 (U = 2.3 eV on Co)", "program": "our DFT code", "known_error": "On oxides and halides with a U in our tests, it missed measured formation enthalpies by 0.03 eV per atom and volumes by 2% on average. Its competing phases and elements may have used any of our builds. Put on one zero, their energies agreed within 0.13 meV per atom in nine of ten, but about one magnetic run in fifty ended in another state."}, "notes": ["A learned potential took the relaxation's first steps, and DFT finished it. No distortion of lower symmetry was looked for, except any that an order of spins or orbitals brings, so the crystal may be unstable against one.", "The values with spin–orbit coupling rest on a further run, with no atom moved and the spins started along c. All the others leave it out. In our tests on six compounds, our DFT code and VASP differed by 0.01 eV per atom on average in the coupling's effect on the formation energy.", "The hull is built from a list of measured and predicted phases of these elements, in the same method. Most of those were relaxed by a learned potential and then loosely by DFT, which in a few left the potential's cell as it was.", "The energies of the metals with a U, and of O₂, F₂ and Cl₂, each have a shift that is fitted to measured formation enthalpies.", "A label such as Cs1 counts that element's sites, in the structure's order.", "The formation energy is relative to bcc Cs, Co's fitted energy and solid I₂.", "Its gap is called direct or indirect in the zone of the magnetic cell, which is twice as large as the crystal's primitive cell and folds its bands.", "In our tests on five chlorides and bromides, the gap in r²SCAN with a U was up to 1.5 eV too narrow.", "With spin–orbit coupling a gap in r²SCAN+U+rVV10 is usually too narrow, so it needn't be nearer the real one than the gap without.", "r²SCAN+U+rVV10 can choose the wrong magnetic order, or give one to a crystal that really has none."], "caution": "Some of these results are doubtful; see the notes after them.", "structure": {"cell": {"a": 10.806, "b": 8.198, "c": 14.219}, "sites": [["Cs", "4c", 0.0242, 0.25, 0.1634], ["Cs", "4c", 0.3681, 0.25, 0.8989], ["Co", "4c", 0.2644, 0.25, 0.5774], ["I", "4c", 0.1859, 0.25, 0.4043], ["I", "4c", 0.5038, 0.25, 0.6051], ["I", "8d", 0.1702, 0.5079, 0.6541]], "relaxed_in": "r²SCAN+U+rVV10 (U = 2.3 eV on Co)", "before_relaxation": {"source": "a calculated one from the Materials Project", "space_group": "Pnma", "cell": {"a": 11.131, "b": 8.366, "c": 14.645}, "sites": [["Cs", "4c", 0.0228, 0.25, 0.1635], ["Cs", "4c", 0.3684, 0.25, 0.898], ["Co", "4c", 0.2612, 0.25, 0.5776], ["I", "4c", 0.1885, 0.25, 0.4093], ["I", "4c", 0.4922, 0.25, 0.6025], ["I", "8d", 0.1714, 0.5034, 0.6511]]}}, "values": {"formation_energy_eV_per_atom": -1.186, "energy_above_hull_meV_per_atom": 0, "band_gap_eV": 2.66, "gap_is_direct": true, "least_direct_gap_eV": 2.66, "density_g_per_cm3": 4.39, "volume_Å3_per_atom": 44.99, "magnetic_order": "antiferromagnetic", "kind_of_order_is_decided_in_this_method": true, "net_moment_μB_per_formula_unit": 0.0, "formation_energy_with_spin_orbit_eV_per_atom": -1.172, "band_gap_with_spin_orbit_eV": 2.46, "dimensions_of_bonding": 3, "is_polar": false, "nearest_neighbours_Å": {"Co–I": 2.59, "Cs–I": 3.78}, "neighbours": {"Cs1": "9 I at 3.78 to 4.19 Å", "Cs2": "11 I at 3.94 to 4.60 Å and 1 Co at 4.30 Å", "Co": "4 I (2 at 2.59, 1 at 2.60 and 1 at 2.62 Å) [CoI₄ tetrahedron, angles 106 to 118°]", "I1": "1 Co at 2.60 Å and 5 Cs at 3.78 to 4.43 Å", "I2": "1 Co at 2.62 Å and 5 Cs at 3.82 to 4.43 Å", "I3": "1 Co at 2.59 Å and 5 Cs at 3.86 to 4.60 Å"}, "lowest_mixture_of_other_formulas": [{"formula": "Cs3CoI5", "space_group": "Pnma", "share_of_atoms": 0.857, "formation_energy_eV_per_atom": -1.327, "structure_is_from": "the Materials Project"}, {"formula": "CoI2", "space_group": "P-3m1", "share_of_atoms": 0.143, "formation_energy_eV_per_atom": -0.276, "structure_is_from": "the Materials Project"}], "energy_above_that_mixture_meV_per_atom": -9}, "notes_on_the_results": {"notes": ["Another structure of this formula, one built by analogy with a form of Rb₂CoI₄, in space group P2_1/m, lies 2 meV per atom below the crystal, which counts as a tie, and has nearly the same volume.", "Occupations of the d shells' natural orbitals, out of 1 for each spin, with U = 2.3 eV on Co: Co, majority 1.00 × 5 and minority 0.99 × 2, 0.14 × 2, 0.12.", "The electrons with a U may settle in several states, and this is the lowest that a search found in this cell.", "Its band edges weren't searched for again with spin–orbit coupling, so its gap with that may be too wide."]}, "run_times": {"relaxation_and_ground_state": ["The learned potential PET-OMat, first guess at the structure, which DFT may not use (28 atoms): 8 s on 4 vCPUs (AMD EPYC).", "Our DFT code, r²SCAN+U+rVV10 single point, 16 runs (spin-polarised): from 18 s (28 atoms, 12 k-points, light settings) to 63 s (56 atoms, 8 k-points, light settings) on 16 vCPUs, summing to 9.2 min.", "Our DFT code, r²SCAN+U+rVV10 single point (28 atoms, 12 k-points, light settings): 29 s on 4 vCPUs (AMD EPYC).", "Our DFT code, r²SCAN+U+rVV10 search for the lowest filling of the orbitals, 2 runs (spin-polarised, light settings): 2.4 min (56 atoms, 2 k-points) and 3.7 min (28 atoms, 4 k-points) on 16 vCPUs.", "Our DFT code, r²SCAN+U+rVV10 relaxation, 5 runs (spin-polarised): from 52 s (28 atoms, 36 k-points, 2 steps) to 1.9 min (56 atoms, 24 k-points, 2 steps) on 16 vCPUs, summing to 7.7 min.", "Our DFT code, r²SCAN+U+rVV10 single point with band energies, 3 runs (56 atoms, spin-polarised): from 97 s (4 k-points, bands at 11 k-points) to 4.0 min (24 k-points, bands at 20 k-points) on 16 vCPUs, summing to 9.2 min.", "Our DFT code, r²SCAN+U+rVV10+SOC single point with band energies (56 atoms, 4 k-points, bands at 11 k-points): 7.0 min on 16 vCPUs (AMD EPYC).", "Together these used 10 vCPU-hours."]}}